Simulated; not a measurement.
{"formula": "CaNi2P2", "space_group": "I4/mmm", "property": "surface energy and work function", "of": {"face": "(1 0 1)", "termination": "half a plane of Ca, with Ni at 0.90 Å beneath it as cut"}, "method": {"name": "r²SCAN on a slab", "program": "dft", "known_error": "In our r²SCAN tests, work functions were 0.2 eV too low on average and up to 0.7 (37 faces of 16 crystals), and five elements' mean surface energies within 21% of measurement; compounds' are untested."}, "notes": ["The slab has no spin, so any moment that Ni would take up at the face is left out.", "The surface stress is rough: in our test on one face of a metal, it went from 0.8 to 1.9 N/m with the mesh and the thickness.", "The cut leaves half of one plane on each side, and a face that ends in a whole plane can have very different values.", "The cut breaks 20.4 Ca–P (2.99 Å), 10.2 Ni–Ni (2.75 Å) and 10.2 Ni–P (2.27 Å) bonds per nm², for the two new faces together.", "The slab is bare and stoichiometric. A learned potential (PET-OMat) chose its cut and starting positions, from which r²SCAN relaxed it. A reconstruction may have been missed, and no other thickness was tried."], "structure": {"cell": {"a": 3.891, "c": 9.31}, "sites": [["Ca", "2a", 0, 0, 0], ["Ni", "4d", 0, 0.5, 0.25], ["P", "4e", 0, 0, 0.3751]], "relaxed_in": "r²SCAN", "starting_structure": "a calculated one from the Materials Project", "slab": {"atoms": 40, "thickness_A": 14.4, "surface_cell": {"a": 5.41, "b": 7.71, "gamma": 109.8}}}, "values": {"surface_energy_J_per_m2": 1.29, "work_function_eV": 2.32, "tensile_surface_stress_averaged_over_directions_N_per_m": 0.9, "outer_atoms_move_out_from_slab_middle_A": {"Ca": -0.14}}, "ground_state": {"method": "r²SCAN", "program": "dft", "energy_above_hull_meV_per_atom": 0, "magnetic_order": "none"}, "notes_on_the_results": {"notes": ["Another cut of this face gives 1.23 J/m²."]}, "run_times": {"this_property": ["The learned potential PET-OMat, first guess at the structure, which DFT may not use (5 atoms): 8 s on 4 vCPUs (AMD EPYC).", "The learned potential PET-OMat, screening and relaxations of candidate slabs, 3 runs (at most 112 atoms): from 33 s (1 face) to 2.6 min (12 faces) on 16 vCPUs (AMD EPYC), summing to 3.7 min.", "r²SCAN relaxation in a fixed cell, 5 runs (cell with vacuum): from 16 s (15 atoms, 100 k-points, 4 steps) to 58 s (30 atoms, 50 k-points, 5 steps) on 16 vCPUs (AMD EPYC), summing to 3.1 min.", "r²SCAN single point, 6 runs: from 22 s (10 atoms, 1,372 k-points) to 71 s (40 atoms, 70 k-points, cell with vacuum) on 16 vCPUs (AMD EPYC), summing to 4.0 min.", "r²SCAN single point, 4 runs: from 11 s (5 atoms, 14×14×14 k-mesh) to 51 s (5 atoms, 2,646 k-points) on 4 vCPUs (AMD EPYC), summing to 2.0 min.", "Together these used 3.1 vCPU-hours.", "These runs were for 5 cuts of its faces together."]}}